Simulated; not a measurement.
{"formula": "CsCuAlF6", "space_group": "Imma", "property": "refractive index and optical absorption", "method": {"name": "r²SCAN by independent particles, moved to HSE06's gap, without excitons, local fields, phonons or spin–orbit coupling", "program": "dft", "known_error": "We have no test on magnets, and in our tests on 54 other crystals with direct gaps over 1.2 eV, it missed the refractive index measured below the gap by 3% on average."}, "notes": ["The onsets share the error of HSE06's gap. In our tests on 44 magnetic insulators of 3d metals, HSE06 missed the measured gap, mostly an edge of absorption, by 0.7 eV on average, and was usually too wide.", "Coordinates of k are in the reciprocal axes of the conventional cell.", "The remaining notes are on the crystal's structure and ground state.", "r²SCAN can choose the wrong magnetic order, or give one to a crystal that really has none."], "caution": "Some of these results are doubtful; see the notes after them.", "values": {"refractive_index_at_long_wavelengths": 1.44, "electronic_permittivity": 2.08, "refractive_index_at_589_nm": 1.45, "refractive_index_at_589_nm_by_polarisation": {"along a": 1.48, "along b": 1.44, "along c": 1.44}, "birefringence_at_long_wavelengths": 0.039, "birefringence_at_589_nm": 0.043, "abbe_number": 92, "onset_of_direct_absorption_at_1_per_μm_eV": 5.41, "onset_above_band_gap_eV": 0.75, "onset_of_direct_absorption_at_10_per_μm_eV": 6.28, "direct_absorption_at_589_nm_per_μm": 0, "efficiency_of_an_ideal_solar_cell_0.5_μm_thick_by_direct_absorption_percent": 0.0}, "structure": {"cell": {"a": 7.027, "b": 7.148, "c": 10.267}, "sites": [["Cs", "4e", 0, 0.25, 0.6306], ["Cu", "4c", 0.25, 0.25, 0.25], ["Al", "4a", 0, 0, 0], ["F", "4e", 0, 0.25, 0.3192], ["F", "4e", 0, 0.25, 0.957], ["F", "16j", 0.1812, 0.0376, 0.1198]], "relaxed_in": "r²SCAN", "starting_structure": "a calculated one from the Materials Project"}, "ground_state": {"method": "r²SCAN", "program": "dft", "energy_above_hull_meV_per_atom": 0, "magnetic_order": "antiferromagnetic"}, "notes_on_the_results": {"notes": ["Every transition is moved up by 3.45 eV, which makes the least direct gap 4.69 eV, as in HSE06. The band gap in HSE06 is 4.66 eV, and without phonons nothing is absorbed between the two.", "The transition across r²SCAN's least direct gap, at a point near k = (0.55, 0, 0), is forbidden or nearly so: its Kane energy 2|p|²/m is under 0.01 eV. No transition at that point up to 3.0 eV higher has a mean Kane energy of 1 eV.", "Direct absorption that is under 1 per μm, but can still matter in a thick piece, begins at the least direct gap of 4.69 eV.", "Some polarisation reaches 1 per μm at 5.40 eV, and each has done so by 6.16 eV. But they don't all reach it at once until 6.38 eV. By axis, it is first reached at 6.16 eV along a, 5.40 eV along b and 5.41 eV along c.", "Up to 12 eV, the mean ε₂, smoothed by 0.1 eV, has peaks of 0.51 at 6.4 eV, 0.59 at 6.7 eV, 0.54 at 8.0 eV and 0.30 at 10.3 eV.", "The shift exceeds the gap that it corrects, so the strength of the absorption near the edge is uncertain. Where that absorption is strong, the index is uncertain too, even at long wavelengths. In a magnet one shift for all transitions is crude, and those within an ion's own shell, which colour many such crystals, are missing.", "The remaining notes are on the crystal's structure and ground state.", "Without a U, the gap in r²SCAN of a compound with moments on an open d shell can be several times too narrow."]}, "run_times": {"this_property": ["HSE06 single point with band energies (18 atoms, 3×3×3 k-mesh, bands at 6 k-points, spin-polarised): 28 s on 16 vCPUs (AMD EPYC).", "r²SCAN single point with independent-particle optics (18 atoms, 144 k-points, 36-point k-mesh for the optics, 129 bands, k·p interpolation between the k-points, spin-polarised): 58 s on 16 vCPUs (Intel Xeon).", "r²SCAN single point with independent-particle optics (18 atoms, 144 k-points, 1 k-point for the optics, 24 empty bands, spin-polarised): 51 s on 16 vCPUs (Intel Xeon).", "Together these used 37 vCPU-minutes."]}}